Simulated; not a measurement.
{"formula": "Pd3Ge", "space_group": "Immm", "property": "orbital make-up of the electronic states", "method": {"name": "r²SCAN, with Löwdin's projections of the states", "program": "our DFT code", "known_error": "In our tests on 61 crystals, our DFT code and VASP agreed within 0.05 eV on a centre and 1 point on a share nine times in ten, but another choice of orbitals often changes a share by 10 to 60% of itself, and typically moves a centre by 0.1 eV, or by 0.3 for an early metal's d and 0.7 for a metal's p."}, "notes": ["Our DFT code projects the states on free atoms' orbitals, made orthogonal by Löwdin's method, and our own script averages over energy, so counts and shares are approximate.", "A shell's centre is the mean energy of the middle 80% of its filled states, over all its element's atoms, and its marks are the means around their 10% and 90% points. Its count includes its share of the bonds, so a formally empty shell has one too.", "Energies are from the Fermi level, and states are counted down to −12 eV, or −17 for Ge 4s and Ge 4p. A shell may have gaps between its marks, so its centre is a mean and needn't be a level. Weight in a distant band can pull a mark far out, and the centre too.", "Densities of states are of both spins, and are converged to about 5%, except beside narrow peaks and in dips. Those at the Fermi level are averaged over about 0.1 eV, so beside a steep edge they take in its tail.", "The rest of the states lies in shells that aren't named, such as most elements' outer s, or in no orbital, as between the atoms. Most metals' empty p shells aren't projected on, so their neighbours' counts and shares take in part of that weight."], "caution": "The crystal's structure or ground state is in some doubt; see the notes after the results.", "structure": {"cell": {"a": 3.081, "b": 4.44, "c": 8.751}, "sites": [["Pd", "2a", 0, 0, 0], ["Pd", "4j", 0.5, 0, 0.2819], ["Ge", "2c", 0.5, 0.5, 0]], "relaxed_in": "r²SCAN", "starting_structure": "a calculated one from the Alexandria database"}, "values": {"filled_shells": {"Pd 4d": {"electrons_per_atom": 9.3, "centre_eV": -2.93, "lower_mark_eV": -5.0, "upper_mark_eV": -1.1}, "Ge 4s": {"electrons_per_atom": 1.4, "centre_eV": -9.42, "lower_mark_eV": -11.0, "upper_mark_eV": -2.5}, "Ge 4p": {"electrons_per_atom": 2.6, "centre_eV": -4.45, "lower_mark_eV": -6.5, "upper_mark_eV": -1.0}}, "states_at_the_fermi_level_per_eV_per_atom": 0.44, "mean_states_per_eV_per_atom_in_ranges_from_the_fermi_level": {"−1.5 to 0 eV": 1.0, "−0.3 to 0 eV": 0.49, "0 to 0.3 eV": 0.4, "0 to 1.5 eV": 0.34}, "shares_at_the_fermi_level_percent": {"Pd 4d": 56, "Ge 4p": 22, "Ge 4s": 6, "the rest": 16}, "states_at_the_fermi_level_per_eV_per_atom_of_its_element": {"Pd 4d": 0.33, "Ge 4s": 0.11, "Ge 4p": 0.38}}, "ground_state": {"method": "r²SCAN", "program": "our DFT code", "energy_above_hull_meV_per_atom": 88, "magnetic_order": "none"}, "notes_on_the_results": {"notes": ["Within 1.5 eV of the Fermi level the density of states, per eV and atom and averaged over about 0.1 eV, is highest (1.94) at −1.20 eV. Within 1.5 eV of the Fermi level it is lowest (0.29) at +0.80 eV.", "The remaining notes are on the crystal's structure and ground state.", "The crystal lies 88 meV per atom above another structure of this formula, one built by analogy with a form of Pd₃Si, in space group Pnma."]}, "run_times": {"this_property": ["Our DFT code, r²SCAN single point with density of states (4 atoms, 12×12×12 k-mesh, 23×23×23 k-mesh for the density of states): 22 s on 16 vCPUs (AMD EPYC)."]}}